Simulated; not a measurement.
{"material": "amorphous Ge₃₄Si₃₁Se₃₅", "family": "infrared chalcogenide glasses", "design": {"base": "Se", "second": "Ge", "second_percent": 34, "third": "Si", "third_percent": 31, "fourth": null, "fourth_percent": 0}, "nominal_atomic_percent": {"Ge": 34.0, "Se": 35.0, "Si": 31.0}, "method": "One cell of this glass, which learned potentials quenched from the melt and DFT then relaxed. One cell's values scatter about the glass's. The melts were cooled under a load, which was chosen to bring six trial glasses near their measured densities. So fast a quench leaves more disorder than a real glass has, and the composition may really crystallise or unmix. VASP then calculated the cells in r²SCAN+rVV10 at one k-point, without spin. A cell counts as relaxed if no force is over 0.15 eV/Å. A learned potential proposes how the ions follow a strain or a field, and directions in which it slides are pinned. That can leave one cell's modulus a fifth too high. The moduli are Voigt's averages, an upper bound. Neighbours are counted within 0.4 Å of the sum of their covalent radii but not across four-membered rings, and their means are over the atoms. The mean bond length averages each kind of bond's median. The formation energy is from the elements' crystals and molecules, whose runs had their own cutoff and k-meshes, with no correction. The electrons' responses are plain r²SCAN's. The spectrum is of independent electrons on a finer mesh, with the empty bands raised by HSE06's shift. Tauc's line is fitted where α is 100,000 to 400,000 per cm. The index is at 1550 nm, from that spectrum alone. The index leaves out the defects' absorption, below the Tauc gap or under 0.25 eV in r²SCAN. A nearly gapless cell's index can be a fifth from the others'.", "check_against_measurements": {"summary": "Against measurements on chalcogenide films and glasses, this method's mean error, and its root-mean-square error in a change, were: density 3% low and 4% (32 cases, and 1 with no value); Young's modulus 14% low and 20% (32 cases); index 7% high and 11% (18 cases); dielectric constant κ 4% high and 24% (8 cases, and 2 with no value); Tauc gap 22% low and 29% (27 cases). Over amorphous materials of all sorts, they were 1% high and 2% for 50 bond lengths, and 1% high and 13% for 53 coordination numbers. Between like materials the Tauc gap did no better than predicting no change. There were too few cases to judge dielectric constant κ. No formation energy or thermal conductivity was compared.", "properties": {"density": {"bar": "met", "least_change_taken_as_resolved": "10%"}, "Young's modulus": {"bar": "missed, with an error in a change of 20%, against a bar of 13% and 44% for predicting no change", "least_change_taken_as_resolved": "22%"}, "refractive index": {"bar": "missed, with an error in a change of 11%, against a bar of 3.5% and 22% for predicting no change", "least_change_taken_as_resolved": "13%"}, "mean bond length": {"bar": "missed, with an error in a change of 2.7% among films, against a bar of 2% and 22% for predicting no change", "least_change_taken_as_resolved": "4%"}, "mean coordination number": {"bar": "missed, with an error in a change of 13% (15% among films), against a bar of 10% and 69% for predicting no change", "least_change_taken_as_resolved": "17%"}}, "failed": {"Tauc gap, between like materials": "an error in a change of 29%, against a bar of 9% and 24% for predicting no change"}}, "atoms_in_the_cell": {"Ge": 34, "Se": 35, "Si": 31}, "density_g_per_cm3": 4.031, "youngs_modulus_gpa": 51.646, "mean_coordination": 3.26, "mean_bond_length_angstrom": 2.394, "formation_energy_ev_per_atom": -0.058, "bulk_modulus_gpa": 33.82, "shear_modulus_gpa": 20.734, "failures": [], "structure_from_the_learned_potential": {"cubic_cell_side_angstrom": 13.701, "positions_angstrom": {"Ge": [[13.378, 6.182, 4.054], [12.915, 10.281, 2.611], [3.202, 3.925, 3.292], [11.377, 5.959, 5.703], [3.136, 2.453, 6.643], [4.589, 9.2, 3.545], [5.232, 2.899, 8.005], [10.802, 11.051, 7.791], [10.584, 3.589, 6.233], [8.81, 8.177, 8.152], [2.079, 11.186, 13.691], [9.805, 12.143, 4.058], [9.594, 4.257, 1.921], [11.517, 1.991, 4.653], [2.899, 1.592, 2.2], [2.957, 11.624, 9.89], [12.499, 0.357, 6.093], [2.097, 5.876, 4.592], [11.886, 3.835, 11.26], [4.885, 13.122, 12.411], [11.131, 7.227, 7.865], [11.365, 12.734, 9.47], [12.411, 0.954, 8.392], [0.971, 13.141, 5.42], [7.812, 1.616, 4.18], [7.089, 1.233, 7.437], [7.013, 9.867, 3.542], [13.427, 7.937, 2.181], [10.445, 10.294, 2.637], [11.488, 11.947, 5.704], [7.81, 11.463, 5.256], [11.595, 6.099, 10.08], [12.955, 0.055, 2.047], [8.158, 3.144, 6.162]], "Se": [[7.766, 5.557, 10.723], [4.504, 5.445, 1.958], [4.03, 12.731, 8.041], [7.08, 11.428, 8.985], [4.838, 2.656, 10.347], [6.592, 8.72, 0.1], [6.033, 6.396, 5.488], [9.394, 10.837, 0.533], [9.49, 6.396, 4.167], [2.132, 9.491, 9.282], [9.839, 1.028, 1.056], [11.088, 2.925, 8.53], [7.46, 2.193, 12.515], [1.898, 7.836, 1.189], [1.484, 3.359, 9.432], [4.668, 2.944, 4.924], [3.207, 11.264, 2.289], [11.188, 4.962, 0.058], [4.103, 9.566, 5.897], [9.565, 13.691, 10.725], [1.451, 6.492, 11.19], [13.438, 4.346, 2.516], [12.032, 11.83, 12.877], [12.271, 8.275, 13.285], [4.725, 10.992, 11.362], [9.18, 9.037, 10.393], [0.827, 3.434, 6.165], [4.608, 12.983, 4.689], [0.221, 9.127, 6.151], [6.587, 2.38, 2.278], [5.17, 7.6, 8.953], [2.314, 3.809, 13.012], [13.197, 1.663, 0.221], [7.659, 5.432, 1.007], [2.607, 6.194, 6.904]], "Si": [[13.492, 10.993, 4.893], [6.134, 12.775, 0.796], [12.404, 9.269, 7.924], [7.665, 13.632, 9.423], [1.349, 13.145, 10.827], [13.591, 11.787, 0.878], [6.183, 0.945, 11.049], [6.701, 13.585, 5.437], [0.969, 1.117, 9.17], [4.443, 13.319, 2.406], [0.693, 4.303, 11.429], [13.154, 7.596, 11.145], [1.064, 0.775, 3.445], [2.522, 13.472, 12.839], [6.598, 4.784, 7.08], [8.95, 8.42, 3.095], [7.164, 6.435, 8.682], [8.5, 10.515, 7.399], [9.605, 6.915, 11.059], [7.213, 10.648, 1.244], [9.921, 0.74, 3.339], [13.694, 2.723, 4.113], [4.48, 7.476, 6.762], [10.289, 7.008, 13.276], [7.558, 0.988, 0.74], [1.762, 1.758, 0.107], [13.628, 9.611, 9.944], [13.106, 11.773, 10.879], [3.302, 7.159, 2.876], [2.268, 0.285, 7.295], [8.443, 7.573, 0.952]]}}, "structure_relaxed_by_dft": {"cubic_cell_side_angstrom": 13.598, "positions_angstrom": {"Ge": [[13.249, 6.115, 3.959], [12.878, 10.256, 2.556], [3.124, 3.935, 3.181], [11.315, 5.909, 5.646], [3.104, 2.47, 6.546], [4.524, 9.2, 3.484], [5.155, 2.881, 7.943], [10.703, 10.945, 7.735], [10.52, 3.582, 6.205], [8.742, 8.07, 8.087], [2.096, 10.955, 13.492], [9.711, 12.049, 3.983], [9.611, 4.157, 1.971], [11.461, 2.006, 4.614], [2.897, 1.478, 2.17], [2.975, 11.548, 9.787], [12.4, 0.368, 6.075], [2.047, 5.885, 4.561], [11.88, 3.773, 11.205], [4.829, 13.003, 12.315], [11.065, 7.138, 7.812], [11.261, 12.621, 9.411], [12.286, 0.981, 8.37], [0.967, 13.008, 5.398], [7.803, 1.618, 4.145], [7.059, 1.258, 7.413], [6.962, 9.798, 3.497], [13.32, 7.896, 2.103], [10.388, 10.2, 2.573], [11.38, 11.871, 5.655], [7.733, 11.356, 5.23], [11.518, 6.02, 10.048], [12.753, 0.043, 2.014], [8.084, 3.18, 6.1]], "Se": [[7.679, 5.489, 10.67], [4.517, 5.511, 1.974], [4.084, 12.74, 8.007], [6.983, 11.31, 8.932], [4.782, 2.663, 10.273], [6.477, 8.57, 0.139], [6.018, 6.466, 5.443], [9.339, 10.689, 0.44], [9.363, 6.325, 4.2], [2.142, 9.424, 9.125], [9.734, 1.135, 1.017], [10.934, 2.94, 8.528], [7.335, 2.221, 12.417], [1.856, 7.688, 1.072], [1.473, 3.381, 9.334], [4.632, 3.115, 4.876], [3.121, 11.127, 2.336], [11.152, 4.909, 0.113], [4.089, 9.602, 5.853], [9.467, 13.504, 10.745], [1.487, 6.471, 11.121], [13.436, 4.262, 2.425], [11.975, 11.77, 12.757], [12.158, 8.234, 13.298], [4.699, 10.85, 11.281], [9.115, 8.96, 10.34], [0.793, 3.47, 6.088], [4.577, 12.951, 4.685], [0.151, 8.971, 6.062], [6.429, 2.327, 2.327], [5.118, 7.594, 8.917], [2.363, 3.764, 12.961], [13.08, 1.658, 0.133], [7.624, 5.28, 1.079], [2.561, 6.221, 6.875]], "Si": [[13.381, 10.891, 4.864], [6.103, 12.646, 0.767], [12.307, 9.172, 7.88], [7.617, 13.502, 9.374], [1.353, 13.06, 10.711], [13.594, 11.77, 0.816], [6.114, 0.922, 10.949], [6.678, 13.502, 5.431], [0.971, 1.145, 9.092], [4.437, 13.145, 2.394], [0.748, 4.264, 11.386], [13.086, 7.542, 11.091], [1.044, 0.691, 3.388], [2.472, 13.298, 12.749], [6.488, 4.784, 6.994], [8.899, 8.335, 3.112], [7.087, 6.389, 8.629], [8.417, 10.406, 7.348], [9.52, 6.85, 11.025], [7.176, 10.535, 1.194], [9.924, 0.743, 3.277], [0.044, 2.662, 4.053], [4.433, 7.503, 6.714], [10.184, 6.93, 13.251], [7.455, 1.013, 0.736], [1.745, 1.7, 0.088], [13.57, 9.53, 9.864], [13.042, 11.676, 10.768], [3.238, 7.176, 2.839], [2.28, 0.315, 7.23], [8.34, 7.437, 1.015]]}}, "run_times": ["melt and quench on a learned NEP in LAMMPS, and an anneal on PET-MAD-S 1.6, 6 runs (100 atoms): 1,178 to 2,562 s each on 4 vCPUs (AMD EPYC, Intel Xeon).", "r²SCAN+rVV10 relaxation in VASP, 6 runs (100 atoms): 224 to 656 s each on 16 vCPUs (AMD EPYC, Intel Xeon).", "r²SCAN response to a field in VASP, with no result, 2 runs: 69 to 166 s each on 16 vCPUs (AMD EPYC, Intel Xeon).", "r²SCAN+rVV10 elastic constants in VASP, 6 runs (100 atoms): 635 to 930 s each on 16 vCPUs (AMD EPYC, Intel Xeon).", "HSE06 levels in VASP, 4 runs (100 atoms): 132 to 212 s each on 16 vCPUs (AMD EPYC).", "r²SCAN optical spectrum in VASP, 4 runs (100 atoms): 372 to 522 s each on 16 vCPUs (AMD EPYC, Intel Xeon).", "r²SCAN response to a field in VASP, 2 runs (100 atoms): 1,747 to 2,109 s each on 16 vCPUs (AMD EPYC).", "r²SCAN+rVV10 force constants in VASP, 2 runs (100 atoms): 493 to 652 s each on 16 vCPUs (AMD EPYC)."]}